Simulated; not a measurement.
{"material": "I4/mmm WSi₂(001) on Pm-3m ScPt(110)", "family": "joints between two conductors", "design": {"substrate": "ScPt", "film": "WSi2", "fit": 1}, "method": "One abrupt interface between two stoichiometric slabs in vacuum, at 0 K, with the film strained to the substrate. Indices are on the axes of each space group's standard setting. Each crystal was relaxed beforehand in r²SCAN+rVV10 in VASP. The learned potential PET-MAD ranked its faces and endings, and with D3 chose the arrangement, and but for magnetic metals and some other magnets set the film's thinning and inner displacements and each slab's far face, which DFT holds as they are. r²SCAN+rVV10 in our DFT code (PAW, 480 eV, dipole correction) relaxed up to 6 Å on each side of the interface, and the same atoms of each slab alone, for up to three pairs of endings. The values are those of the pair with the highest work of separation less the cost of its two cuts, which is the potential's less what the bare slabs gain in DFT.", "check_against_measurements": {"summary": "The works were compared with published values for 30 pairs. The 6 pairs of solid elements, whose values rest on estimated surface energies, were 0.27 J/m² off (root mean square), but the 24 of a metal on a carbide, nitride or boride, mostly measured as liquid drops and then raised by 28% (the median by which the solid metals' calculated surface energies exceed their liquids' measured surface tensions), were 1.3 J/m² too high on average, and their differences hardly beat predicting none (1.15 against 1.26 J/m²). The work functions of 41 faces, nearly all of elements, were 0.31 eV off, and 0.11 eV too low on average. Works between other compounds, and the distance, are unchecked. About a fifth of the library was added after this comparison: most of its magnets, ordered alloys and semimetals, every crystal of over 24 atoms, and those with Pr, Nd or a noble gas.", "properties": {"work of separation": {"bar": "missed, with an error in a change of 1.18 J/m², against a bar of 0.45 and 1.44 for predicting no change", "least_change_taken_as_resolved": "1.45 J/m²"}, "contact potential": {"bar": "missed, with an error in a change of 0.41 eV, against a bar of 0.30 and 0.82 for predicting no change", "least_change_taken_as_resolved": "0.45 eV"}}}, "warnings": ["Nothing tests whether the two crystals would react, or whether this interface could be grown. Other faces, endings or oxygen contents can give very different values."], "substrate": {"formula": "ScPt", "space_group": "Pm-3m", "lattice_lengths_A": [3.282, 3.282, 3.282], "face": "(110)", "cells_in_the_ending": 1, "outer_planes_before_relaxing": "ScPt, ScPt at 2.3 Å", "bare_work_function_eV": 3.66}, "film": {"formula": "WSi2", "space_group": "I4/mmm", "lattice_lengths_A": [3.204, 3.204, 7.795], "face": "(001)", "cells_in_the_ending": 1, "outer_planes_before_relaxing": "Si, W at 1.3 Å, Si at 2.6 Å", "note": "The lattice lengths are the unstrained crystal's, and the bare levels the strained film's.", "bare_work_function_eV": 4.62}, "fit": "3 cells of WSi₂(001) on 2 of ScPt(110), with [100] along [001], in 30.5 Å² and 47 atoms; the film is strained by +2.5% and −3.4% in the plane and +0.3% along its normal", "values": {"work_of_separation_J_per_m2": 3.52, "shortest_distance_across_A": 2.39, "contact_potential_eV": 0.97}, "standard_errors": {}, "definitions": {"work_of_separation_J_per_m2": "The energy to part the interface into two relaxed slabs, with the film still strained.", "shortest_distance_across_A": "The shortest distance between an atom of the substrate and one of the film.", "contact_potential_eV": "The film's work function less the substrate's, on the bare faces that join."}, "search": ["the learned potential PET-MAD, with D3's dispersion, relaxed 32 placings, and has a work of separation of 3.58 J/m² for this one", "ScPt ends, before relaxing and in one cell of its face, in ScPt, ScPt at 2.3 Å", "WSi₂ ends, before relaxing and in one cell of its face, in Si, W at 1.3 Å, Si at 2.6 Å"], "other_endings": [], "bonding": "shortest distance across 2.39 Å (Si–Pt, the film's atom first); contacts within 1.17 times their covalent radii and 0.7 Å of both atoms' shortest: Si–Pt 9.8 per nm² at 2.39–2.44 Å, Si–Sc 13.1 per nm² at 2.77–2.78 Å, W–Sc 6.6 per nm² at 3.33 Å", "structure": {"cell_A": [[3.282, 0.0, 0.0], [0.0, 9.283, 0.0], [0.0, 0.0, 35.84]], "symbols": "Sc Pt Sc Pt Sc Pt Sc Pt Sc Pt Sc Pt Sc Pt Sc Pt Sc Pt Sc Pt Si W Si Si W Si Si W Si Si W Si Si W Si Si W Si Si W Si Si W Si Si W Si", "substrate_atoms": 20, "positions_from_the_learned_potential_A": [[0.0, 9.27, 7.11], [1.64, 2.31, 7.36], [3.28, 2.31, 9.45], [1.64, 9.27, 9.41], [0.0, 0.0, 11.74], [1.64, 2.32, 11.74], [3.28, 2.36, 14.18], [1.64, 0.09, 14.1], [3.28, 9.15, 16.45], [1.64, 2.37, 16.43], [0.0, 4.63, 7.11], [1.64, 6.95, 7.36], [3.28, 6.95, 9.45], [1.64, 4.63, 9.41], [0.0, 4.64, 11.74], [1.64, 6.96, 11.74], [0.0, 7.0, 13.86], [1.64, 4.64, 14.1], [3.28, 4.87, 16.45], [1.64, 7.01, 15.92], [1.64, 7.01, 28.73], [0.0, 8.56, 27.44], [1.64, 7.01, 26.19], [0.0, 8.55, 24.88], [1.64, 7.01, 23.59], [0.0, 8.54, 22.29], [1.64, 7.0, 20.94], [0.0, 8.56, 19.71], [1.64, 7.0, 18.32], [1.64, 3.91, 28.73], [0.0, 5.46, 27.44], [1.64, 3.91, 26.19], [0.0, 5.46, 24.88], [1.64, 3.91, 23.59], [0.0, 5.47, 22.29], [1.64, 3.93, 20.99], [0.0, 5.45, 19.71], [1.64, 3.86, 18.44], [1.64, 0.82, 28.73], [0.0, 2.37, 27.44], [1.64, 0.82, 26.19], [0.0, 2.36, 24.88], [1.64, 0.82, 23.59], [0.0, 2.36, 22.3], [1.64, 0.8, 20.99], [0.0, 2.36, 19.77], [1.64, 0.86, 18.44]], "relaxed_positions_A": [[0.0, 9.27, 7.11], [1.64, 2.31, 7.36], [3.28, 2.31, 9.45], [1.64, 9.27, 9.41], [0.0, 0.0, 11.74], [1.64, 2.32, 11.74], [3.28, 2.34, 14.27], [1.64, 0.06, 14.04], [3.28, 9.18, 16.46], [1.64, 2.37, 16.66], [0.0, 4.63, 7.11], [1.64, 6.95, 7.36], [3.28, 6.95, 9.45], [1.64, 4.63, 9.41], [0.0, 4.64, 11.74], [1.64, 6.96, 11.74], [-0.0, 6.98, 13.85], [1.64, 4.63, 14.06], [3.28, 4.84, 16.47], [1.64, 7.02, 15.95], [1.64, 7.01, 28.79], [0.0, 8.56, 27.5], [1.64, 7.01, 26.25], [0.0, 8.56, 24.94], [1.64, 7.01, 23.65], [-0.0, 8.56, 22.35], [1.64, 7.01, 21.01], [-0.0, 8.55, 19.73], [1.64, 7.0, 18.34], [1.64, 3.92, 28.79], [0.0, 5.47, 27.5], [1.64, 3.92, 26.25], [0.0, 5.46, 24.94], [1.64, 3.92, 23.65], [-0.0, 5.47, 22.35], [1.64, 3.93, 21.03], [-0.0, 5.48, 19.74], [1.64, 3.95, 18.52], [1.64, 0.82, 28.79], [0.0, 2.37, 27.5], [1.64, 0.82, 26.25], [0.0, 2.37, 24.94], [1.64, 0.82, 23.65], [-0.0, 2.37, 22.35], [1.64, 0.81, 21.03], [-0.0, 2.37, 19.78], [1.64, 0.79, 18.52]], "largest_force_eV_per_A": 0.053}, "run_times": ["structure search with the learned potential PET-MAD and D3 (47 atoms): 89 s on 16 vCPUs (AMD EPYC).", "r²SCAN+rVV10 relaxation of a slab in our DFT code, 3 runs (20 to 47 atoms): 16 to 159 s each on 16 vCPUs (AMD EPYC, Intel Xeon).", "r²SCAN+rVV10 single point of a slab in our DFT code, 3 runs (20 to 47 atoms): 33 to 196 s each on 16 vCPUs (Intel Xeon)."]}